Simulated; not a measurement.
{"step": "HI* → H* + I*", "face": "NiSi₂(111)", "about": "Part of a network of reactions for the thermal atomic layer deposition of NiSi2 on itself. The slab was cut from the crystal at rev-vdW-DF2's lattice (a = 5.437 Å), and is 10.9 Å thick, with its lowest 50% of atoms held and Si outermost. In rev-vdW-DF2 it had the lowest surface energy of 18 endings of 9 low-index faces that aren't polar, each in its smallest cell, at chemical potentials midway between those of the film's equilibria with its two neighbouring solids. In rev-vdW-DF2's tests of this slab with Cl, CO and an adatom, a finer k-mesh than the energies' moved an energy of adsorption by up to 0.02 eV (2.5%), a wider cell (where the site was the same) by 0.009 eV (1.1%), and more held layers by 0.01 eV (1.2%), where the percentages are of those energies' mean size.", "method": "Plane-wave PAW DFT in our DFT code. rev-vdW-DF2 made the structures and vibrations, from starts that learned potentials proposed, and r²SCAN+rVV10, optB88-vdW and RPBE are single points on those structures. optB88-vdW is close kin to rev-vdW-DF2, so their agreement shows little, and RPBE has no dispersion, so it binds large fragments too weakly. A star marks what is adsorbed. Each fragment is alone in its cell on a clean face, where a film that grows is crowded and rough. Energies are electronic, with no zero-point energy unless they say so. The slab is Ni36Si72, with its lowest 54 atoms held, in a cell of 1.15 nm² by 27.5 Å, with a dipole correction. Its k-mesh is 2×2 shifted for structures and 3×3 shifted for energies, which are extrapolated from a Gaussian smearing of 0.2 eV. Each energy had a search for lower electronic states. rev-vdW-DF2's also tested for a magnet, and the other methods have spin only where it found one. Wavenumbers are with the slab held still, so by the reduced mass the stretch of a bond to one of its atoms is too low, by up to about half where that atom is much the lighter. Reactants and products are each at their lowest found, and apart, from runs that aren't among those timed here. Free molecules and solids were relaxed in rev-vdW-DF2 too, in cells and meshes of their own, and each method has one cutoff for them and the slab. Atoms count as bonded within 1.22 times the sum of their covalent radii plus 0.1 Å, and hollows of different stacking aren't told apart.", "search": "The learned potential PET-MAD began 18 scans and 40 guesses with the bonds half made, and refined the lowest, which it also tried at 24 other places. Another learned potential climbed from 32 copies of the lowest tops. DFT tried 2 of the lowest paths, and a lower one may exist. Moves between sites and conformers are taken to be faster than the step. One calculator jumped between all these structures, which is the likely cause of any warning on its trajectory's energy.", "known_errors": ["Against 15 barriers of small molecules on Ru, Rh, Ir and NiAl, derived from measurements (three are those of functionals that match molecular beams, one of them RPBE), the mean absolute error was 0.41 eV (46% of the mean size) in rev-vdW-DF2, 0.50 (55%) in r²SCAN+rVV10, 0.35 (39%) in optB88-vdW and 0.16 (18%) in RPBE. On average rev-vdW-DF2 put the 7 from the gas 0.56 eV (77%) too low, the 5 splittings on the surface 0.29 eV (31%) too low and the 3 recombinations 0.28 eV (22%) too high. In rev-vdW-DF2, 29 differences between them of over 0.2 eV (0.87 on average) were 58% off, and 86% had the right sign. So rev-vdW-DF2 missed our pass mark (0.2 eV and 25%, with differences under 50% off and 85% right in sign). RPBE met it. Trends between faces are barely tested. No measured case had a halogen, a precursor or a large ligand, or was on Mo or a silicide.", "A random 162 steps were searched again on PET-MAD alone, about three times as hard and from another seed. In rev-vdW-DF2 its top was over 0.1 eV lower (about 14% of a typical barrier) in 24, and that much higher in 11. Only 10 of the lower ones were converged saddles that lead to the products, and those were at most 0.5 eV lower.", "As a test of the program alone, VASP made r²SCAN+rVV10 single points on the same structures for 1099 steps of smaller fragments without spin. Its barriers differed from our DFT code's by a mean 0.004 eV (0.6% of their mean size), and by at most 0.03."], "outcome": "The top is a saddle that was converged on DFT's forces, with a negative curvature along its mode. DFT relaxations from its two sides gave the structures before and after it. Those could stop at 0.05 eV/Å, so either may be a shelf and no true minimum.", "top_above_the_reactants_eV": {"r²SCAN+rVV10": 0.2, "optB88-vdW": 0.2, "RPBE": 0.26}, "top_above_the_free_molecule_eV": {"r²SCAN+rVV10": -0.07, "optB88-vdW": -0.12, "RPBE": 0.33, "signs": "differ, but only by RPBE's"}, "reaction_energy_eV": {"rev-vdW-DF2": -1.39, "r²SCAN+rVV10": -1.64, "optB88-vdW": -1.43, "RPBE": -1.32, "range": "0.32 eV, 22% of their mean size (0.25 eV without RPBE)", "signs": "agree"}, "rates": {"about": "By transition-state theory, at kT/h over the highest in free energy of the top and the two sides, with no tunnelling, diffusion or count of equivalent paths. Where two fragments meet, a constant is per site, and is to be multiplied by both coverages. The adsorbate's atoms vibrate harmonically on a rigid slab, with imaginary modes and those under 50 cm⁻¹ raised to that, which understates the entropy of what is loosely bound.", "°C": [200, 300, 400], "forward": {"rev-vdW-DF2_zero_point_change_to_the_top_eV": -0.09, "rev-vdW-DF2_prefactor_over_the_top_at_300_°C_per_s": "2.1e+12", "log10_rate_constant_per_s": {"rev-vdW-DF2": [11.5, 11.6, 11.8], "r²SCAN+rVV10": [11.1, 11.4, 11.5], "optB88-vdW": [11.1, 11.3, 11.5], "RPBE": [10.5, 10.8, 11.1], "range": [1.0, 0.8, 0.7], "range_without_RPBE": [0.4, 0.3, 0.3]}}, "backward": {"rev-vdW-DF2_zero_point_change_to_the_top_eV": -0.13, "rev-vdW-DF2_prefactor_over_the_top_at_300_°C_per_s": "1.4e+13", "log10_rate_constant_per_s": {"rev-vdW-DF2": [-2.2, 0.5, 2.5], "r²SCAN+rVV10": [-5.2, -1.9, 0.4], "optB88-vdW": [-3.0, -0.1, 1.9], "RPBE": [-2.4, 0.3, 2.3], "range": [3.0, 2.4, 2.1], "range_without_RPBE": [3.0, 2.4, 2.1]}}, "from_the_gas": {"about": "Of an ideal gas that is trapped at every collision, and then either leaves or takes this step, on 15 sites a nm².", "collisions_per_site_and_s_at_10_Pa": [7100.0, 6500.0, 6000.0], "log10_chance_per_collision": {"rev-vdW-DF2": [-0.6, -0.8, -0.9], "r²SCAN+rVV10": [-1.0, -1.1, -1.2], "optB88-vdW": [-0.6, -0.7, -0.8], "RPBE": [-5.2, -4.6, -4.1], "range": [4.6, 3.9, 3.3], "range_without_RPBE": [0.4, 0.4, 0.4]}}}, "in_rev-vdW-DF2": {"apart": {"HI*": "no bond to the slab", "H*": "H to 1 Si", "I*": "I to 1 Si"}, "along_the_path": {"before": {"eV_against_the_top_on_the_structures_mesh": -0.12, "parting_I1–H2_Å": 1.65, "bonded": "no bond to the slab"}, "top": {"eV_against_the_top_on_the_structures_mesh": 0.0, "parting_I1–H2_Å": 1.82, "bonded": "I to 1 Si"}, "after": {"eV_against_the_top_on_the_structures_mesh": -1.02, "parting_I1–H2_Å": 3.36, "bonded": "I to 1 Si; H to 1 Ni and 1 Si"}}, "at_the_top": {"bonds_to_the_slab_Å": {"I1–Si(s)": [3.09]}, "own_bonds_Å": {"I1–H2": 1.82}, "bader_charge_e": -0.15, "bader_charges_e": {"I1": -0.14, "H2": -0.01}, "work_function_eV": {"clean": 4.74, "with_it": 4.86}, "largest_move_of_a_slab_atom_Å": 0.05, "wavenumbers_cm-1": "287i 12 32 148 252 717", "structure_Å": "I1 0.00 0.00 2.87; H2 -0.78 0.45 1.29; Si(s) 0.99 -0.59 0.00"}}, "notes": ["No barrier was sought between the gas and its adsorbed state."], "run_times": ["a search for a fragment's poses with the learned potential PET-MAD (110 atoms): 210 s on 16 vCPUs (AMD EPYC).", "a search for a step's saddles with the learned potential PET-MAD (110 atoms): 2,018 s on 16 vCPUs (AMD EPYC).", "rev-vdW-DF2 search for a saddle and its ends in our DFT code, with the learned potential PET-MAD choosing the steps, 2 runs (110 atoms): 469 to 726 s each on 16 vCPUs (AMD EPYC, Intel Xeon).", "rev-vdW-DF2 relaxation of a slab in our DFT code (108 atoms): 33 s on 16 vCPUs (AMD EPYC).", "rev-vdW-DF2 single point on a slab in our DFT code, with a search for lower electronic states, 3 runs (108 to 110 atoms): 26 to 431 s each on 16 vCPUs (AMD EPYC).", "r²SCAN+rVV10 single point on a slab in our DFT code, with a search for lower electronic states, 2 runs (108 to 110 atoms): 128 to 429 s each on 16 vCPUs (AMD EPYC, Intel Xeon).", "optB88-vdW single point on a slab in our DFT code, with a search for lower electronic states, 2 runs (108 to 110 atoms): 47 to 82 s each on 16 vCPUs (AMD EPYC).", "RPBE single point on a slab in our DFT code, with a search for lower electronic states, 2 runs (108 to 110 atoms): 45 to 75 s each on 16 vCPUs (AMD EPYC).", "searches for saddles and their ends with a learned potential, and not DFT (110 atoms): 22 s on one shared H100.", "rev-vdW-DF2 force constants of an adsorbate by finite differences in our DFT code (110 atoms): 168 s on 16 vCPUs (AMD EPYC)."]}